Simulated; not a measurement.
{"material": "TaSn₂ on AlP(001)", "family": "metallic compounds on III–V and II–VI semiconductors", "design": {"semiconductor": "AlP", "face": "(001)", "contact": "TaSn2"}, "name": "TaSn₂ on AlP(001)", "semiconductor": "AlP", "semiconductor_face": "(001)", "contact": "TaSn2", "contact_structure": "relaxed from COD 1527604", "contact_space_group": "Fddd", "spin": "none, so any magnetic order is left out", "terminating_element": null, "segregated_element": null, "method": "Periodic cells of alternating semiconductor and contact, each with two interfaces and its own orientation of the contact, which takes the strain. The learned potential PET-MAD chose each cell's endings and arrangement. Our DFT code then relaxed all but the semiconductor's middle in r²SCAN (PAW, 480 eV). A barrier joins r²SCAN's Fermi level to the bulk's HSE06 band edges through the electrostatic potential in that middle, with spin–orbit coupling in the valence edge. It and the interface energy are means of the cell's two interfaces. The interface energy is against the bulk semiconductor and the strained contact, whose strain energy is the learned potential's, at the chemical potentials given, which are in the middle of any range that is left free, and against the pure element for any added atoms. That with no reservoir has each cell at the potentials that favour it least, of those that the two crystals allow. A relaxation has settled once its forces are under 0.12 eV/Å and the next step promises under 0.03 eV, or once they are under 0.35 eV/Å and two steps have gained under 0.03 eV.", "check_against_measurements": {"summary": "This method failed its comparison with measurements on such contacts. Against 47 published barriers of cleanly laid contacts on III–V crystals, nearly all pure metals and two on an antimony-covered face, it was 0.30 eV off (root mean square), and 0.19 eV too low on average. The difference between two contacts on one crystal was 0.22 eV off, which is worse than the 0.17 eV of predicting none, though the difference between two semiconductors under one metal did beat that. These compounds, the ordered alloys and interface energies are unchecked. So these values are this method's, and aren't known to be a real contact's.", "properties": {}}, "notes": ["with one cell, the barrier is that of the arrangement found, and another search could give a different one", "every interface is clean and at 0 K; the search lets the outer 3 to 4 Å of each crystal mix, which for a reactive metal can take up most or all of the contact, as that may be only 11 Å thick", "the search is short and can miss the lowest arrangement, and the barriers have no image lowering or band bending", "the k-mesh is shifted to leave out the zone's centre, so states at a band's very edge aren't sampled; a negative barrier means that the Fermi level lies in the band, and its size is rough", "VASP supplied the band edges' small steps from the k-mesh to the true extrema, and the spin–orbit shift"], "caution": "Some of these results are doubtful; see the notes after them.", "electron_barrier_eV": 0.85, "hole_barrier_eV": 1.41, "hse06_band_gap_eV": 2.26, "interface_energy_J_per_m2": 1.12, "interface_energy_with_no_reservoir_J_per_m2": 1.53, "values_are": "means over the cells", "cells_without_a_result": 0, "barrier_standard_error_eV": 0.14, "barrier_standard_error_is": "from the 0.14 eV by which such a contact's cells usually scatter", "chemical_potentials_against_the_elements_eV": {"Al": -0.75, "P": -0.75, "Ta": -0.11, "Sn": -0.06}, "cells": [{"contact_face": "(011)", "contact_strains_percent": [1.2, -3.6], "area_angstrom2": 59.9, "formula": "Al36P40Sn24Ta11", "electron_barrier_eV": 0.85, "hole_barrier_eV": 1.41, "interface_energy_J_per_m2": 1.12, "k_mesh": [6, 2, 1], "largest_force_eV_per_angstrom": 0.067, "relaxation_settled": true, "thickest_mixed_layer_angstrom": 0.0, "contact_atoms": 35, "contact_atoms_over_3.6_angstrom_from_the_semiconductors": 23, "structure_from_the_learned_potential": {"lattice_angstrom": [[3.869, 3.869, 0.0], [-7.738, 7.738, 0.0], [2.96, -1.911, 39.31]], "species": ["Sn", "Sn", "Ta", "Ta", "Sn", "Sn", "Sn", "Sn", "Ta", "Ta", "Sn", "Sn", "P", "P", "P", "P", "Al", "Al", "Al", "Al", "P", "P", "P", "P", "Al", "Al", "Al", "Al", "P", "P", "P", "P", "Al", "Al", "Al", "Al", "P", "P", "P", "P", "Al", "Al", "Al", "Al", "P", "P", "P", "P", "Al", "Al", "Al", "Al", "P", "P", "P", "P", "Al", "Al", "Al", "Al", "P", "P", "P", "P", "Al", "Al", "Al", "Al", "P", "P", "P", "P", "Al", "Al", "Al", "Al", "P", "P", "P", "P", "Al", "Al", "Al", "Al", "P", "P", "P", "P", "Sn", "Sn", "Ta", "Sn", "Sn", "Sn", "Sn", "Ta", "Ta", "Sn", "Sn", "Sn", "Sn", "Ta", "Ta", "Sn", "Sn", "Sn", "Sn", "Ta", "Ta", "Sn", "Sn"], "cartesian_positions_angstrom": [[-2.496, 2.578, -17.719], [-5.407, 7.202, -17.458], [-4.123, 9.753, -16.999], [-1.113, 5.025, -16.979], [-2.218, 7.64, -16.835], [1.051, 3.284, -16.624], [0.028, 0.641, -15.539], [-3.554, 4.863, -15.532], [1.56, 5.97, -14.929], [-2.267, 9.761, -14.861], [-5.059, 9.55, -14.204], [-1.105, 5.798, -14.134], [1.907, 4.086, -13.128], [-1.98, 7.941, -13.067], [-1.922, 3.658, -12.975], [-5.797, 7.498, -12.948], [-0.045, 0.064, -11.657], [-3.897, 3.931, -11.647], [0.04, 3.826, -11.644], [-3.841, 7.682, -11.606], [-0.02, 5.81, -10.315], [-3.897, 9.69, -10.311], [0.025, 1.937, -10.235], [-3.846, 5.796, -10.211], [1.918, 5.815, -8.916], [-1.957, 9.681, -8.907], [-5.786, 9.668, -8.873], [-1.906, 5.795, -8.872], [1.934, 3.882, -7.535], [-1.935, 7.747, -7.53], [-5.804, 7.731, -7.52], [-1.93, 3.86, -7.519], [-0.004, 0.004, -6.153], [0.005, 3.867, -6.152], [-3.869, 3.873, -6.153], [-3.867, 7.735, -6.151], [0.0, 1.935, -4.788], [0.0, 5.804, -4.788], [-3.869, 5.804, -4.788], [-3.869, 9.673, -4.788], [-1.935, 9.673, -3.42], [1.935, 1.935, -3.42], [1.935, 5.804, -3.42], [-1.935, 5.804, -3.42], [-5.804, 7.738, -2.052], [1.935, 3.869, -2.052], [-1.935, 3.869, -2.052], [-1.935, 7.738, -2.052], [-3.869, 3.869, -0.684], [-3.869, 7.738, -0.684], [0.0, 0.0, -0.684], [0.0, 3.869, -0.684], [-3.869, 5.804, 0.684], [-3.869, 9.673, 0.684], [0.0, 1.935, 0.684], [0.0, 5.804, 0.684], [1.935, 5.804, 2.052], [-1.935, 5.804, 2.052], [-5.804, 5.804, 2.052], [1.935, 1.935, 2.052], [-1.935, 3.869, 3.42], [-1.935, 7.738, 3.42], [-5.804, 7.738, 3.42], [1.935, 3.869, 3.42], [0.0, 0.0, 4.788], [0.0, 3.869, 4.788], [-3.869, 3.869, 4.788], [-3.869, 7.738, 4.788], [0.006, 1.931, 6.156], [0.004, 5.809, 6.163], [-3.878, 5.807, 6.174], [-3.873, 9.667, 6.16], [-1.922, 1.96, 7.515], [-1.929, 5.829, 7.526], [-5.805, 9.617, 7.527], [-1.953, 9.672, 7.542], [1.963, 3.85, 8.829], [-1.91, 3.898, 8.902], [-1.964, 7.75, 8.922], [-5.823, 7.708, 8.967], [0.085, 3.891, 10.203], [-3.871, 3.993, 10.242], [-3.938, 11.546, 10.29], [-3.881, 7.678, 10.352], [-0.075, 5.88, 11.545], [-0.083, 1.946, 11.556], [-3.88, 9.614, 11.705], [-3.768, 5.781, 11.817], [-2.029, 2.996, 12.983], [-5.912, 9.113, 13.183], [-1.75, 5.97, 13.321], [-1.981, 9.052, 13.471], [0.928, 4.056, 14.182], [-3.581, 6.496, 15.376], [-0.667, 1.535, 15.471], [-6.222, 7.443, 15.527], [-1.601, 4.328, 15.528], [-0.279, 6.914, 15.922], [-4.671, 9.823, 16.045], [-2.072, 8.855, 17.41], [0.666, 4.159, 17.41], [-4.637, 7.539, 17.854], [-1.776, 2.716, 17.868], [0.381, 0.646, 18.211], [-2.57, 5.449, 18.208], [-0.131, 6.88, 19.664], [-4.904, 9.781, 19.674], [-2.863, 7.68, 20.068], [1.956, 4.749, 19.982], [-0.555, 3.41, 20.472], [-5.325, 6.27, 20.429]]}, "structure_relaxed_in_r2scan": {"lattice_angstrom": [[3.869, 3.869, 0.0], [-7.738, 7.738, 0.0], [2.913, -1.955, 39.267]], "species": ["Sn", "Sn", "Ta", "Ta", "Sn", "Sn", "Sn", "Sn", "Ta", "Ta", "Sn", "Sn", "P", "P", "P", "P", "Al", "Al", "Al", "Al", "P", "P", "P", "P", "Al", "Al", "Al", "Al", "P", "P", "P", "P", "Al", "Al", "Al", "Al", "P", "P", "P", "P", "Al", "Al", "Al", "Al", "P", "P", "P", "P", "Al", "Al", "Al", "Al", "P", "P", "P", "P", "Al", "Al", "Al", "Al", "P", "P", "P", "P", "Al", "Al", "Al", "Al", "P", "P", "P", "P", "Al", "Al", "Al", "Al", "P", "P", "P", "P", "Al", "Al", "Al", "Al", "P", "P", "P", "P", "Sn", "Sn", "Ta", "Sn", "Sn", "Sn", "Sn", "Ta", "Ta", "Sn", "Sn", "Sn", "Sn", "Ta", "Ta", "Sn", "Sn", "Sn", "Sn", "Ta", "Ta", "Sn", "Sn"], "cartesian_positions_angstrom": [[-2.523, 2.605, -17.723], [-5.386, 7.229, -17.439], [-4.09, 9.753, -16.972], [-1.091, 5.028, -17.003], [-2.16, 7.647, -16.837], [1.085, 3.264, -16.575], [-0.012, 0.643, -15.58], [-3.507, 4.871, -15.442], [1.548, 5.92, -14.97], [-2.201, 9.781, -14.837], [-4.942, 9.555, -14.166], [-1.048, 5.775, -14.09], [1.869, 4.051, -13.133], [-1.995, 7.929, -13.064], [-1.946, 3.639, -12.984], [-5.831, 7.535, -12.936], [-0.087, 0.083, -11.666], [-3.898, 3.927, -11.658], [0.01, 3.8, -11.647], [-3.854, 7.683, -11.612], [-0.03, 5.801, -10.329], [-3.903, 9.695, -10.326], [0.012, 1.933, -10.219], [-3.855, 5.792, -10.221], [1.9, 5.811, -8.92], [-1.967, 9.684, -8.921], [-5.785, 9.668, -8.883], [-1.912, 5.794, -8.885], [1.93, 3.878, -7.535], [-1.94, 7.747, -7.54], [-5.804, 7.732, -7.524], [-1.938, 3.86, -7.524], [-0.005, 0.004, -6.161], [-0.0, 3.865, -6.159], [-3.876, 3.874, -6.161], [-3.867, 7.734, -6.16], [0.0, 1.935, -4.788], [0.0, 5.804, -4.788], [-3.869, 5.804, -4.788], [-3.869, 9.673, -4.788], [-1.935, 9.673, -3.42], [1.935, 1.935, -3.42], [1.935, 5.804, -3.42], [-1.935, 5.804, -3.42], [-5.804, 7.738, -2.052], [1.935, 3.869, -2.052], [-1.935, 3.869, -2.052], [-1.935, 7.738, -2.052], [-3.869, 3.869, -0.684], [-3.869, 7.738, -0.684], [0.0, 0.0, -0.684], [0.0, 3.869, -0.684], [-3.869, 5.804, 0.684], [-3.869, 9.673, 0.684], [0.0, 1.935, 0.684], [0.0, 5.804, 0.684], [1.935, 5.804, 2.052], [-1.935, 5.804, 2.052], [-5.804, 5.804, 2.052], [1.935, 1.935, 2.052], [-1.935, 3.869, 3.42], [-1.935, 7.738, 3.42], [-5.804, 7.738, 3.42], [1.935, 3.869, 3.42], [0.0, 0.0, 4.788], [0.0, 3.869, 4.788], [-3.869, 3.869, 4.788], [-3.869, 7.738, 4.788], [0.011, 1.932, 6.156], [0.01, 5.813, 6.16], [-3.872, 5.809, 6.172], [-3.873, 9.67, 6.158], [-1.917, 1.962, 7.523], [-1.92, 5.839, 7.53], [-5.802, 9.629, 7.536], [-1.951, 9.689, 7.542], [1.967, 3.859, 8.841], [-1.898, 3.908, 8.897], [-1.958, 7.77, 8.916], [-5.812, 7.72, 8.969], [0.084, 3.886, 10.22], [-3.857, 4.013, 10.228], [-3.928, 11.557, 10.301], [-3.865, 7.713, 10.358], [-0.041, 5.91, 11.523], [-0.074, 1.946, 11.562], [-3.872, 9.635, 11.714], [-3.749, 5.803, 11.796], [-2.008, 2.988, 12.981], [-5.903, 9.138, 13.218], [-1.752, 6.0, 13.295], [-1.989, 9.006, 13.467], [0.92, 4.088, 14.144], [-3.593, 6.566, 15.296], [-0.663, 1.583, 15.452], [-6.289, 7.398, 15.547], [-1.582, 4.353, 15.511], [-0.24, 6.895, 15.921], [-4.739, 9.814, 16.1], [-2.09, 8.79, 17.393], [0.749, 4.082, 17.291], [-4.676, 7.489, 17.846], [-1.801, 2.738, 17.854], [0.366, 0.614, 18.217], [-2.64, 5.422, 18.168], [-0.185, 6.784, 19.62], [-4.925, 9.722, 19.632], [-2.874, 7.618, 20.056], [1.932, 4.681, 19.904], [-0.611, 3.376, 20.483], [-5.348, 6.207, 20.408]]}}], "notes_on_the_results": {"notes": ["in cell 1 the two interfaces together are rich in the semiconductor's anions, as the search could choose among a face's endings and add atoms; a real contact with fewer to draw on could have another barrier", "the search could add or remove atoms at the chemical potentials given, as if from a reservoir, and the interface energy includes what that gained; had the two crystals been their only source, with pure elements left over, the same cells would give 1.53 J/m², or less if those elements reacted in turn"]}, "run_times": ["structure search with the learned potential PET-MAD (111 atoms): 415 s on 16 vCPUs (AMD EPYC).", "r²SCAN relaxation in our DFT code (111 atoms): 69 s on 16 vCPUs (Intel Xeon).", "r²SCAN single point in our DFT code (111 atoms): 313 s on 16 vCPUs (AMD EPYC)."]}